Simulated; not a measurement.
{"formula": "Y3Pd4Ga2", "space_group": "C2/m", "property": "relaxed structure and formation energy", "method": {"name": "r²SCAN", "program": "dft", "known_error": "On alloys and other crystals with few anions or none in our tests, it missed measured formation enthalpies by 0.05 eV per atom and volumes by 1.5% on average. Its competing phases and elements may have used any of our builds. Put on one zero, their energies agreed within 0.13 meV per atom in nine of ten, but about one magnetic run in fifty ended in another state."}, "notes": ["A learned potential took the relaxation's first steps, and DFT finished it. No distortion of lower symmetry was looked for, except any that an order of spins or orbitals brings, so the crystal may be unstable against one.", "The hull is built from a list of measured and predicted phases of these elements, in the same method. Most of those were relaxed by a learned potential and then loosely by DFT, which in a few left the potential's cell as it was.", "In our tests the cohesive energies of 22 transition metals missed by 0.4 eV per atom on average, and a compound carries its elements' errors in proportion.", "The states at the Fermi level are averaged over about 0.1 eV.", "A label such as Y1 counts that element's sites, in the structure's order.", "The formation energy is relative to hcp Y (ferromagnetic in r²SCAN, unlike the real metal; the moments lower that metal by about 40 meV per Y atom), fcc Pd (ferromagnetic in r²SCAN, unlike the real metal; the moments lower that metal by about 10 meV per Pd atom) and α-Ga.", "Our list of phases has no other structure of this formula, so none was compared."], "values": {"formation_energy_eV_per_atom": -0.894, "energy_above_hull_meV_per_atom": 43, "cohesive_energy_eV_per_atom": 4.72, "band_gap_eV": 0.0, "states_at_fermi_level_per_eV_per_atom": 0.65, "unenhanced_sommerfeld_coefficient_mJ_per_K2_per_mol_of_atoms": 1.54, "density_g_per_cm3": 7.7, "volume_Å3_per_atom": 19.93, "magnetic_order": "none", "dimensions_of_bonding": 3, "is_polar": false, "nearest_neighbours_Å": {"Pd–Ga": 2.5, "Y–Pd": 2.92}, "neighbours": {"Y1": "8 Pd (4 at 3.04, 2 at 3.26 and 2 at 3.28 Å), 4 Ga at 3.40 Å and 2 Y at 3.62 Å", "Y2": "8 Pd at 2.92 to 3.34 Å, 4 Ga (1 at 3.06, 2 at 3.10 and 1 at 3.23 Å) and 2 Y at 3.40 and 3.62 Å", "Pd1": "3 Ga (2 at 2.50 and 1 at 2.69 Å), 1 Pd at 2.83 Å and 6 Y at 3.09 to 3.34 Å", "Pd2": "1 Ga at 2.52 Å, 2 Pd at 2.72 Å and 6 Y at 2.92 to 3.26 Å", "Ga": "4 Pd (2 at 2.50, 1 at 2.52 and 1 at 2.69 Å) and 6 Y at 3.06 to 3.40 Å"}, "shortest_distances_of_other_pairs_Å": {"Ga–Ga": 3.56}, "lowest_mixture_of_other_formulas": [{"formula": "YPdGa", "space_group": "Pnma", "share_of_atoms": 0.648, "formation_energy_eV_per_atom": -0.944, "structure_is_from": "the Materials Project"}, {"formula": "Y3Pd5", "space_group": "Cmcm", "share_of_atoms": 0.247, "formation_energy_eV_per_atom": -0.93, "structure_is_from": "Alexandria"}, {"formula": "Y4Pd12Ga", "space_group": "Im-3m", "share_of_atoms": 0.105, "formation_energy_eV_per_atom": -0.91, "structure_is_from": "Alexandria"}], "energy_above_that_mixture_meV_per_atom": 43}, "structure": {"cell": {"a": 10.512, "b": 4.353, "c": 8.602, "beta": 114.32}, "sites": [["Y", "2a", 0, 0, 0], ["Y", "4i", 0.3604, 0, 0.3075], ["Pd", "4i", 0.0885, 0, 0.4131], ["Pd", "4i", 0.2808, 0, 0.9272], ["Ga", "4i", 0.3422, 0, 0.6738]], "relaxed_in": "r²SCAN", "before_relaxation": {"source": "a calculated one from the Alexandria database", "space_group": "C2/m", "cell": {"a": 10.595, "b": 4.394, "c": 8.643, "beta": 114.99}, "sites": [["Y", "2a", 0, 0, 0], ["Y", "4i", 0.3592, 0, 0.3085], ["Pd", "4i", 0.0848, 0, 0.4098], ["Pd", "4i", 0.2818, 0, 0.928], ["Ga", "4i", 0.3432, 0, 0.6739]]}}, "notes_on_the_results": {"notes": ["The relaxed crystal is itself among the listed phases, one from Alexandria.", "No lower state came from starting with parallel or opposed spins."]}, "run_times": {"relaxation_and_ground_state": ["The learned potential PET-MAD, first guess at the structure, which DFT may not use (9 atoms): 11 s on 4 vCPUs (AMD EPYC).", "r²SCAN single point, 4 runs (9 atoms): from 12 s (240 k-points, light settings) to 19 s (60 k-points, spin-polarised) on 4 vCPUs (AMD EPYC), summing to 57 s.", "r²SCAN single point, 10 runs: from 8 s (9 atoms, 192 k-points, spin-polarised, light settings) to 21 s (18 atoms, 96 k-points, spin-polarised, light settings) on 16 vCPUs (AMD EPYC), summing to 2.3 min.", "r²SCAN relaxation, 2 runs (9 atoms): 16 s (240 k-points, 7 steps) and 25 s (540 k-points, 4 steps) on 16 vCPUs (AMD EPYC).", "r²SCAN single point with band energies (9 atoms, 240 k-points, bands at 314 k-points): 21 s on 16 vCPUs (AMD EPYC).", "Together these used 58 vCPU-minutes."]}}